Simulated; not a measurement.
{"formula": "Ca3BN3", "space_group": "P4/mmm", "property": "Seebeck coefficient against doping and temperature", "of": {"carriers": "holes"}, "method": {"name": "Boltzmann equation at a constant relaxation time, on r²SCAN's bands with spin–orbit coupling", "program": "The DFT code and BoltzTraP2 26.3.1", "known_error": "In our tests on 18 doped crystals with gaps under 1 eV in r²SCAN, it missed 76 measured coefficients by 24 μV/K in the median, and nine in ten by under 100. Our checks add no k-points between the lines that a note describes, so a value can occasionally be off by several times what they show, above all where many bands cross near an edge, as in a supercell."}, "notes": ["Each mass is that of one parabolic band with as many holes and the same conductivity or Seebeck coefficient. Those are of the holes alone, and count the undoped crystal's own among them.", "While one sign of carrier conducts, the coefficient depends on how the relaxation time changes with energy, and not on its length. The second set of values has scattering in proportion to the density of states, which in doped crystals missed measurements by more, nearly always falling short, and sometimes had the wrong sign.", "The highest power factor is sought among the dopings of 10¹⁷ to 10²¹ per cm³ that give the coefficient the carriers' own sign, and leave the Fermi level within 0.5 eV of the gap.", "Doping only moves the Fermi level in the static crystal's bands, which is crude at 10²¹ per cm³. Phonon drag and polarons are left out, and whether the crystal can be so doped or so heated isn't calculated."], "caution": "Some of these results are doubtful; see the notes after them.", "values": {"net_doping_per_cm3": [1e+18, 1e+19, 1e+20, 1e+21], "seebeck_coefficient_microvolt_per_K": {"300 K": [599, 401, 206, 42], "600 K": [662, 465, 267, 81], "900 K": [375, 494, 302, 110]}, "seebeck_coefficient_with_scattering_by_density_of_states_microvolt_per_K": {"300 K": [572, 375, 189, 34], "600 K": [639, 448, 252, 67], "900 K": [-228, 443, 285, 92]}, "seebeck_coefficient_by_axis_microvolt_per_K": {"a": {"300 K": [599, 401, 206, 42], "600 K": [663, 465, 267, 81], "900 K": [492, 497, 302, 110]}, "c": {"300 K": [520, 322, 132, 25], "600 K": [304, 395, 204, 58], "900 K": [-681, -477, 229, 114]}}, "conductivity_over_relaxation_time_1e18_per_ohm_m_s": {"300 K": [0.032, 0.32, 3.2, 29], "600 K": [0.031, 0.31, 3.1, 28], "900 K": [0.045, 0.3, 2.9, 27]}, "conductivity_over_relaxation_time_by_axis_1e18_per_ohm_m_s": {"a": {"300 K": [0.048, 0.48, 4.8, 44], "600 K": [0.046, 0.46, 4.6, 42], "900 K": [0.061, 0.44, 4.4, 40]}, "c": {"300 K": [0.00017, 0.0017, 0.013, 0.041], "600 K": [0.00011, 0.00092, 0.0082, 0.041], "900 K": [0.013, 0.0022, 0.0064, 0.04]}}, "undoped_seebeck_coefficient_microvolt_per_K": {"600 K": -220, "900 K": -127}, "undoped_seebeck_coefficient_with_scattering_by_density_of_states_microvolt_per_K": {"600 K": -698, "900 K": -454}, "undoped_seebeck_coefficient_by_axis_microvolt_per_K": {"a": {"600 K": 46, "900 K": 65}, "c": {"600 K": -836, "900 K": -608}}, "undoped_conductivity_over_relaxation_time_1e18_per_ohm_m_s": {"600 K": 0.0014, "900 K": 0.039}, "undoped_conductivity_over_relaxation_time_by_axis_1e18_per_ohm_m_s": {"a": {"600 K": 0.0014, "900 K": 0.042}, "c": {"600 K": 0.0012, "900 K": 0.034}}, "undoped_carriers_of_each_sign_per_cm3": {"600 K": 1.5e+16, "900 K": 4.7e+17}, "fermi_level_below_the_valence_band_top_eV": {"300 K": [-0.12, -0.05, 0.01, 0.18], "600 K": [-0.28, -0.16, -0.04, 0.17], "900 K": [-0.45, -0.28, -0.1, 0.16]}, "conductivity_mass_in_electron_masses": {"300 K": [0.88, 0.88, 0.88, 0.96], "600 K": [0.91, 0.91, 0.91, 1.0], "900 K": [0.96, 0.96, 0.96, 1.1]}, "seebeck_mass_in_electron_masses": {"300 K": [2.3, 2.3, 2.2, 1.4], "600 K": [1.9, 1.9, 1.8, 1.4], "900 K": [1.6, 1.6, 1.6, 1.4]}, "highest_power_factor_over_relaxation_time_1e10_W_per_m_K2_s": {"300 K": 14, "600 K": 27, "900 K": 39}, "doping_at_that_power_factor_per_cm3": {"300 K": 2e+20, "600 K": 3e+20, "900 K": 4e+20}, "seebeck_coefficient_at_that_power_factor_microvolt_per_K": {"300 K": 162, "600 K": 169, "900 K": 175}, "gap_of_these_bands_eV": 0.87}, "structure": {"cell": {"a": 3.548, "c": 8.108}, "sites": [["Ca", "1a", 0, 0, 0], ["Ca", "2h", 0.5, 0.5, 0.2771], ["B", "1b", 0, 0, 0.5], ["N", "1c", 0.5, 0.5, 0], ["N", "2g", 0, 0, 0.334]], "relaxed_in": "r²SCAN", "starting_structure": "a measured one from the Crystallography Open Database"}, "ground_state": {"method": "r²SCAN", "program": "dft", "energy_above_hull_meV_per_atom": 0, "magnetic_order": "none"}, "notes_on_the_results": {"notes": ["The undoped crystal's own electrons and holes change the coefficient by 10 μV/K or more up to 10¹⁸ per cm³ at 900 K, and the second set's often at heavier doping and lower temperature too. Those values hang on the gap, and on giving electrons and holes the same relaxation time. r²SCAN usually makes a gap too narrow. HSE06 gives these bands a gap of 1.32 eV.", "The bands have a gap of 0.87 eV, against a gap of 0.88 eV without spin–orbit coupling.", "Within 0.3 eV of their top, the valence bands have maxima at Z (one valley) and at Z (one valley, 0.02 eV lower). Valleys with a barrier of under 15 meV between them count as one. Where two bands cross, the interpolation can make the crossing look like a valley.", "The sums count the calculated bands' states within 1.2 eV of the band edges, with BoltzTraP2's limit on the Fermi function's argument (fd._FD_XMAX) set to 60. For the second set, our script finds the mean squared velocity at each energy in bins of 0.005 meV, on up to eight randomly shifted k-meshes.", "BoltzTraP2 interpolated the bands from 248 k-points that symmetry leaves distinct, and misses further points near the edges by about 1 meV. The crystal's lattice planes lie up to 8.1 Å apart, so each k-point near a band edge was put on a line of 12 across the zone, at right angles to those planes. As a check, the sums were repeated with lines of half as many, and with a Fourier series that is smoother from one line to the next, each time with other random shifts. That changes the given tables of Seebeck coefficients and conductivities by 2% or less, with a coefficient's size taken as at least 86 μV/K and at most 500.", "The undoped values hang on the gap, and the coefficient above all on the assumption that electrons and holes have the same relaxation time. At 600 K they hold only for a perfect crystal, since a real one's defects can outnumber so few carriers. At 300 K so few carriers cross the gap that they aren't given.", "The values without an axis are for grains of all orientations side by side. It can conduct under 5% as well along c as it does at best, so the coefficient there is of little use, and a few carriers of the other sign can set it.", "The remaining notes are on the crystal's structure and ground state.", "At its size, the gap in r²SCAN is typically 20 to 40% too narrow, by our tests, and can be under half the real one."]}, "run_times": {"this_property": ["r²SCAN+SOC single point with band energies, 3 runs (7 atoms, 192 k-points): from 8 s (bands at 60 k-points) to 9 s (bands at 50 k-points) on 16 vCPUs (AMD EPYC), summing to 25 s.", "r²SCAN+SOC single point with band energies (7 atoms, 192 k-points, bands at 120 k-points): 57 s on 4 vCPUs (Intel Xeon).", "BoltzTraP2, band interpolation and Boltzmann transport, 3 runs (7 atoms, 4 bands): from 7 s to 10 s (both of those: 248 irreducible k-points) on 4 vCPUs (AMD EPYC), summing to 24 s.", "BoltzTraP2, band interpolation and search for valleys (7 atoms, 4 bands, 134 irreducible k-points): 4 s on 4 vCPUs (AMD EPYC).", "Together these used 12 vCPU-minutes."]}}